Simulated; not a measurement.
{"formula": "LaMg3Sb3", "space_group": "R-3", "property": "electronic permittivity and Born charges", "method": {"name": "HSE06 perturbation theory, with the ions held, on the structure from r²SCAN+rVV10", "program": "dft", "known_error": "In our tests of HSE06 on 19 crystals without moments, the electronic permittivity was typically 2% from the measured one, and at worst 35% too low."}, "notes": ["The indices and the reflectance, at normal incidence, hold well below the gap and above the vibrations, and the polarisability is by Clausius and Mossotti's relation. A single permittivity is a mean over directions, and the single index and the reflectance follow from the mean electronic permittivity. The principal indices are listed lowest first, and the birefringence is their spread.", "Tensors have x along a and y in the plane of a and b, and a Born tensor is that of the atom at its site's listed position, with a row for each direction of the field.", "The structure's stability wasn't tested in HSE06.", "The values leave out spin–orbit coupling.", "The remaining notes are on the crystal's structure and ground state.", "Without spin–orbit coupling, a narrow gap in r²SCAN+rVV10 of a compound of Sb, Te, Hg or Tl can be too wide as well as too narrow.", "With spin–orbit coupling a gap in r²SCAN+rVV10 is usually too narrow, so it needn't be nearer the real one than the gap without."], "caution": "Some of these results are doubtful; see the notes after them.", "structure": {"cell": {"a": 8.122, "c": 22.649}, "sites": [["La", "6c", 0, 0, 0.1662], ["Mg", "18f", 0.0041, 0.3263, 0.6221], ["Sb", "18f", 0.0027, 0.3416, 0.4174]], "relaxed_in": "r²SCAN+rVV10", "starting_structure": "a calculated one from the Alexandria database"}, "values": {"electronic_permittivity": 10.6, "refractive_index": 3.25, "principal_refractive_indices": [3.183, 3.183, 3.378], "birefringence": 0.195, "reflectance_below_the_gap": 0.28, "electronic_polarisability_Å3_per_formula_unit": 39.2, "electronic_permittivity_tensor": [[10.1, 0, 0], [0, 10.1, 0], [0, 0, 11.4]], "born_charges_e": [{"site": "La", "mean": 4.3, "tensor": [[4.04, 0.01, 0], [-0.01, 4.04, 0], [0, 0, 4.84]]}, {"site": "Mg", "mean": 1.87, "tensor": [[2.06, 0.37, 0.28], [0.37, 1.58, 0.03], [0.02, 0.09, 1.98]]}, {"site": "Sb", "mean": -3.31, "tensor": [[-3.54, -0.46, 0.41], [-0.45, -2.79, -0.73], [0.53, -0.82, -3.59]]}]}, "ground_state": {"method": "r²SCAN+rVV10", "program": "dft", "energy_above_hull_meV_per_atom": 0, "magnetic_order": "none"}, "notes_on_the_results": {"notes": ["Those differ slightly, which adds to the error of any difference between the runs, and can by itself fail a check.", "The field's first k-mesh was too coarse, so HSE06's response is from a finer one.", "Where the gap without exact exchange is narrow or closed, as it is here, HSE06's electronic permittivity can be far off."]}, "run_times": {"this_property": ["HSE06 single point (14 atoms, 16 k-points): 20 s on 16 vCPUs (Intel Xeon).", "HSE06 DFPT permittivity and Born charges with their ground state (14 atoms, 16 k-points): 12 min on 32 vCPUs (Intel Xeon).", "r²SCAN DFPT permittivity and Born charges with their ground state (14 atoms, 16 k-points): 75 s on 16 vCPUs (Intel Xeon).", "r²SCAN DFPT permittivity and Born charges with their ground state (14 atoms, 50 k-points, 5×5×5 k-mesh for the density and further k-points of its own for the field's response): 1.7 min on 16 vCPUs (AMD EPYC).", "HSE06 DFPT permittivity and Born charges with their ground state (14 atoms, 50 k-points, further k-points of its own for the field's response): 6.2 min on 32 vCPUs (Intel Xeon).", "Together these used 11 vCPU-hours."]}}